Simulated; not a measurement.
{"material": "amorphous SiO₂/largely crystalline HfO₂ with an oxide layer of 75% Te and 25% Ga", "family": "dipole layers between amorphous silica and largely crystalline hafnia", "design": {"dopant": "Ga", "codopant": "Te", "share": 75}, "added_cations_1e14_per_cm2": {"Ga": 1.81, "Te": 5.44}, "method": "Learned potentials made this structure. NEP89 quenched the two films, and PET-MAD relaxed them, and then, with every mass set to 25 u, melted the middle of the stack at 5000 K, held it at 3200 K for 4.5 ps, cooled it to 1400 K in 9 ps and then to 100 K, and relaxed it. r²SCAN at 500 eV (PAW, Γ point, dipole correction) then relaxed it for up to 12 steps, towards 0.12 eV/Å. Atoms tagged 0 stayed where the potentials put them, and those tagged 2 moved as one body. The undoped stacks' and crystalline oxides' values were calculated beforehand in the DFT code, with the same PAW files. A threshold shift is the vacuum step of a blank, which is the same stack with a layer of HfO₂, less this stack's.", "check_against_measurements": "This method missed its check: for six elements, differences between mean shifts were 0.32 V off, where 0.25 was allowed and predicting no change gives 0.44. That supports a large change's direction, and not its size. The other quantities are unchecked. No measured shift was compared for Ga. No measured shift was compared for Te.", "limits": "There is no silicon channel, gate metal or fixed charge, and the layer was put at the interface by hand. The potentials have no explicit long-range electrostatics. PET-MAD's energies favour large dipoles more than r²SCAN's do, so it probably exaggerates differences between layers. The slab's free faces can set its gap. The melt's height is fixed by an assumed volume for each oxide, which the added thickness mostly repeats.", "note": "This is one small glass. Its step scatters from glass to glass by 0.6 to 1.2 V, depending on the layer, so only the mean of many is a prediction. A state's shares are as the DFT code divides it among the atoms, and another division would give other shares.", "zero_of_the_shifts": "The blank only adds HfO₂ to HfO₂, which should shift nothing, yet its vacuum step lies 0.26 ± 0.05 V from that of the stack with no layer, for an unknown cause. So the zero of these shifts is unsure by about that much, and those from the blank were mostly more negative than the measured ones.", "threshold_shift_of_all_cells_V": {"mean": -0.64, "standard_error": 0.068, "cells": 127, "mean_from_the_stack_with_no_layer": -0.374}, "r2SCAN": {"vacuum_step_hafnia_less_silica_eV": -0.548, "slab_gap_eV": 2.978, "highest_filled_state_shares": {"O": 0.96, "Si": 0.0, "Hf": 0.04, "Ga": 0.0, "Te": 0.0}, "lowest_empty_state_shares": {"O": 0.43, "Si": 0.0, "Hf": 0.08, "Ga": 0.0, "Te": 0.49}, "threshold_shift_V": -1.097, "largest_force_left_eV_per_angstrom": 0.065, "dopants": {"Ga": {"effective_coordination_number": 3.87, "oxygen_bond_angstrom": 1.845, "share_of_its_oxygens_on_Si": 0.57, "share_of_its_oxygens_on_Hf": 0.14}, "Te": {"effective_coordination_number": 2.98, "oxygen_bond_angstrom": 1.891, "share_of_its_oxygens_on_Si": 0.22, "share_of_its_oxygens_on_Hf": 0.67}}, "Si_O_Si_bridges": 42, "oxygens_on_one_Si": 12, "O_O_bonds": 0}, "structure_from_the_learned_potentials": {"cell_angstrom": [10.5, 10.5, 30.0], "elements": "O O O O O O Si Si Si O O O Si O Si Si Si Si O O O O O Si O O O Si O O Si O O O Si O O O Si O O Si O O O O O Si Si O Si O O O O O Si O O Si O Si O Si Si Si O O Si O O O O Hf Hf O Hf Hf O O Hf O O O Hf O O O O O O O Hf O Hf O O O O O Hf Hf O O O Hf Hf Hf O Hf O Hf O O O Hf O Hf O O O O O Hf O O O O O Hf O O Hf O Hf O O O Hf O O Hf Hf O O Ga O Te Te Te O O O Ga O O O O Te Te O O O O O Te O", "tags": "11001100000011010001100001110101101101101100000100001011100001010101011112222112122221212122212121222122211211112112121221211112221211111111221211111111111111111111111", "positions_angstrom": [[0.799, 6.152, 12.212], [2.77, 4.36, 12.922], [2.245, 6.961, 6.106], [9.739, 0.756, 5.319], [1.221, 1.198, 11.371], [6.054, 10.117, 10.644], [4.377, 3.445, 6.887], [8.325, 4.834, 6.668], [2.793, 5.748, 7.034], [3.972, 4.904, 6.255], [1.731, 2.239, 8.957], [9.006, 8.667, 5.647], [2.811, 9.488, 10.536], [3.008, 9.775, 12.16], [6.05, 4.673, 8.895], [6.567, 9.18, 11.84], [5.438, 9.182, 6.724], [8.047, 7.608, 6.444], [8.058, 1.578, 7.09], [3.423, 2.586, 11.136], [3.708, 8.113, 10.338], [2.16, 9.079, 7.856], [0.265, 2.458, 6.896], [9.608, 6.411, 8.678], [4.755, 3.789, 8.448], [6.962, 3.903, 9.982], [3.546, 1.995, 16.256], [7.948, 1.117, 12.96], [3.973, 8.956, 6.048], [1.139, 3.866, 10.94], [6.451, 1.424, 6.968], [7.885, 4.888, 12.22], [4.357, 2.386, 13.728], [10.213, 9.863, 7.526], [1.904, 5.085, 11.711], [3.068, 5.652, 10.757], [1.187, 9.284, 5.449], [5.477, 6.034, 9.63], [4.539, 2.829, 15.28], [9.506, 5.06, 7.78], [9.261, 6.118, 10.234], [3.975, 3.339, 12.458], [5.422, 9.258, 8.367], [1.712, 4.614, 7.506], [3.032, 2.526, 6.774], [6.487, 8.022, 6.317], [5.645, 2.652, 6.256], [3.941, 6.604, 9.81], [9.346, 2.083, 6.23], [3.34, 6.514, 8.347], [2.411, 8.58, 6.321], [6.914, 4.845, 7.514], [7.247, 7.725, 11.364], [8.411, 7.38, 8.053], [1.218, 9.322, 10.025], [7.232, 2.254, 12.012], [1.862, 2.419, 10.585], [0.404, 7.352, 8.45], [8.251, 6.157, 5.731], [1.647, 2.975, 7.528], [6.047, 0.08, 6.164], [3.802, 8.88, 13.33], [5.942, 1.275, 8.501], [6.848, 3.749, 11.586], [10.173, 9.781, 5.905], [5.238, 0.034, 9.325], [8.738, 3.546, 5.746], [3.662, 0.149, 9.734], [0.667, 8.96, 8.47], [5.356, 4.123, 12.091], [3.822, 9.351, 14.879], [5.926, 2.52, 16.108], [5.448, 4.357, 20.964], [2.013, 4.462, 23.148], [9.01, 4.456, 23.154], [0.261, 0.32, 22.857], [0.266, 7.045, 24.25], [7.199, 8.332, 20.621], [8.944, 7.176, 20.244], [7.264, 5.571, 22.87], [7.892, 1.73, 16.163], [7.264, 0.322, 22.864], [5.515, 5.902, 24.681], [0.245, 3.042, 22.666], [3.762, 1.792, 24.25], [1.08, 6.752, 19.75], [2.011, 0.652, 24.667], [4.781, 3.406, 18.564], [5.51, 3.09, 24.634], [1.902, 9.56, 20.948], [2.021, 8.345, 24.613], [3.78, 8.294, 22.661], [0.257, 1.794, 24.249], [6.793, 5.88, 14.908], [3.771, 7.047, 24.249], [3.399, 5.256, 19.531], [9.017, 8.343, 24.627], [9.006, 3.177, 15.337], [2.017, 5.906, 24.673], [2.005, 3.092, 24.616], [5.516, 9.707, 23.145], [0.161, 8.472, 20.44], [9.013, 0.647, 24.674], [3.766, 0.322, 22.855], [5.521, 8.344, 24.624], [9.194, 5.543, 19.168], [4.978, 1.588, 17.873], [5.516, 4.456, 23.157], [0.455, 4.298, 18.924], [3.925, 3.249, 20.507], [2.031, 3.652, 21.021], [5.643, 5.31, 18.999], [5.508, 0.647, 24.672], [9.961, 1.466, 19.951], [7.51, 4.915, 18.498], [7.26, 1.793, 24.256], [7.399, 9.24, 18.751], [9.012, 9.706, 23.147], [4.335, 1.299, 19.926], [9.019, 5.9, 24.678], [3.77, 3.043, 22.668], [8.963, 9.614, 20.945], [3.768, 5.569, 22.865], [9.003, 0.298, 18.744], [9.509, 1.467, 12.978], [7.148, 1.405, 18.101], [9.885, 1.302, 17.186], [9.004, 3.09, 24.632], [7.258, 3.04, 22.671], [2.014, 9.711, 23.141], [0.311, 9.158, 13.102], [0.262, 5.568, 22.864], [3.734, 9.826, 20.158], [6.086, 6.918, 19.99], [0.148, 3.122, 20.615], [9.189, 4.404, 20.915], [1.038, 1.532, 14.483], [9.996, 6.422, 17.468], [3.161, 9.305, 16.828], [5.547, 9.523, 21.003], [0.26, 8.293, 22.664], [7.268, 7.047, 24.256], [1.412, 1.36, 16.634], [7.27, 8.292, 22.666], [3.017, 7.462, 13.313], [1.194, 7.601, 13.357], [2.856, 0.509, 18.002], [0.194, 3.318, 14.516], [5.058, 6.152, 15.346], [1.899, 5.644, 18.447], [1.426, 10.002, 16.058], [3.79, 8.625, 18.676], [5.113, 6.269, 17.261], [0.546, 0.423, 12.882], [7.278, 1.135, 14.408], [1.907, 7.66, 16.994], [8.137, 10.073, 16.422], [1.12, 3.416, 16.151], [8.676, 6.587, 11.968], [6.77, 8.933, 16.986], [10.356, 9.314, 18.666], [0.37, 6.854, 14.859], [4.224, 4.415, 15.372], [7.757, 10.072, 12.455], [5.297, 10.112, 17.03], [0.084, 7.91, 16.41], [5.38, 8.784, 12.859]]}, "structure_after_r2SCAN": {"cell_angstrom": [10.5, 10.5, 30.0], "elements": "O O O O O O Si Si Si O O O Si O Si Si Si Si O O O O O Si O O O Si O O Si O O O Si O O O Si O O Si O O O O O Si Si O Si O O O O O Si O O Si O Si O Si Si Si O O Si O O O O Hf Hf O Hf Hf O O Hf O O O Hf O O O O O O O Hf O Hf O O O O O Hf Hf O O O Hf Hf Hf O Hf O Hf O O O Hf O Hf O O O O O Hf O O O O O Hf O O Hf O Hf O O O Hf O O Hf Hf O O Ga O Te Te Te O O O Ga O O O O Te Te O O O O O Te O", "tags": "11001100000011010001100001110101101101101100000100001011100001010101011112222112122221212122212121222122211211112112121221211112221211111111221211111111111111111111111", "positions_angstrom": [[0.824, 6.176, 12.188], [2.79, 4.368, 12.906], [2.245, 6.961, 6.106], [9.739, 0.756, 5.319], [1.291, 1.197, 11.353], [6.064, 10.121, 10.635], [4.377, 3.445, 6.887], [8.325, 4.834, 6.668], [2.793, 5.748, 7.034], [3.972, 4.904, 6.255], [1.731, 2.239, 8.957], [9.006, 8.667, 5.647], [2.81, 9.509, 10.522], [3.039, 9.809, 12.135], [6.05, 4.673, 8.895], [6.591, 9.184, 11.825], [5.438, 9.182, 6.724], [8.047, 7.608, 6.444], [8.058, 1.578, 7.09], [3.458, 2.622, 11.101], [3.702, 8.129, 10.32], [2.16, 9.079, 7.856], [0.265, 2.458, 6.896], [9.608, 6.411, 8.678], [4.755, 3.789, 8.448], [6.98, 3.914, 9.964], [3.604, 2.109, 16.195], [7.982, 1.14, 12.896], [3.973, 8.956, 6.048], [1.161, 3.875, 10.934], [6.451, 1.424, 6.968], [7.902, 4.888, 12.208], [4.403, 2.392, 13.676], [10.213, 9.863, 7.526], [1.923, 5.099, 11.698], [3.092, 5.659, 10.751], [1.187, 9.284, 5.449], [5.485, 6.043, 9.618], [4.628, 2.886, 15.21], [9.506, 5.06, 7.78], [9.265, 6.146, 10.239], [4.005, 3.365, 12.43], [5.422, 9.258, 8.367], [1.712, 4.614, 7.506], [3.032, 2.526, 6.774], [6.487, 8.022, 6.317], [5.645, 2.652, 6.256], [3.952, 6.619, 9.804], [9.346, 2.083, 6.23], [3.34, 6.514, 8.347], [2.411, 8.58, 6.321], [6.914, 4.845, 7.514], [7.286, 7.736, 11.347], [8.411, 7.38, 8.053], [1.212, 9.335, 10.017], [7.222, 2.255, 11.958], [1.894, 2.436, 10.574], [0.404, 7.352, 8.45], [8.251, 6.157, 5.731], [1.647, 2.975, 7.528], [6.047, 0.08, 6.164], [3.826, 8.905, 13.29], [5.942, 1.275, 8.501], [6.862, 3.76, 11.566], [10.173, 9.781, 5.905], [5.24, 0.034, 9.323], [8.738, 3.546, 5.746], [3.662, 0.161, 9.709], [0.667, 8.96, 8.47], [5.379, 4.165, 12.068], [3.876, 9.382, 14.833], [6.0, 2.565, 16.048], [5.452, 4.49, 20.855], [2.025, 4.595, 23.042], [9.022, 4.589, 23.049], [0.274, 0.453, 22.751], [0.279, 7.178, 24.144], [7.22, 8.437, 20.523], [8.98, 7.289, 20.183], [7.276, 5.704, 22.764], [7.973, 1.816, 16.102], [7.276, 0.455, 22.758], [5.528, 6.035, 24.575], [0.258, 3.175, 22.56], [3.775, 1.925, 24.144], [1.124, 6.875, 19.657], [2.023, 0.785, 24.561], [4.841, 3.499, 18.483], [5.522, 3.223, 24.528], [1.906, 9.676, 20.861], [2.034, 8.478, 24.507], [3.792, 8.427, 22.555], [0.27, 1.927, 24.143], [6.848, 6.191, 14.787], [3.783, 7.18, 24.143], [3.41, 5.334, 19.382], [9.029, 8.476, 24.521], [9.067, 3.272, 15.24], [2.029, 6.038, 24.567], [2.017, 3.225, 24.51], [5.529, 9.84, 23.039], [0.189, 8.583, 20.343], [9.025, 0.78, 24.568], [3.778, 0.455, 22.749], [5.533, 8.477, 24.518], [9.192, 5.666, 19.085], [5.051, 1.684, 17.822], [5.528, 4.589, 23.051], [0.464, 4.444, 18.819], [3.947, 3.356, 20.411], [2.055, 3.788, 20.91], [5.67, 5.417, 18.896], [5.52, 0.78, 24.566], [10.079, 1.584, 19.846], [7.531, 4.999, 18.401], [7.273, 1.926, 24.151], [7.426, 9.312, 18.638], [9.024, 9.839, 23.042], [4.356, 1.394, 19.842], [9.032, 6.033, 24.572], [3.783, 3.176, 22.562], [8.978, 9.762, 20.807], [3.78, 5.702, 22.759], [9.042, 0.401, 18.713], [9.532, 1.502, 12.841], [7.211, 1.491, 18.046], [9.917, 1.398, 17.122], [9.016, 3.223, 24.526], [7.271, 3.173, 22.566], [2.027, 9.844, 23.035], [0.349, 9.216, 13.104], [0.275, 5.701, 22.758], [3.759, 9.925, 20.12], [6.117, 7.03, 19.869], [0.18, 3.259, 20.523], [9.207, 4.523, 20.808], [1.042, 1.676, 14.406], [9.954, 6.613, 17.4], [3.18, 9.431, 16.774], [5.589, 9.639, 20.906], [0.273, 8.426, 22.558], [7.281, 7.18, 24.15], [1.445, 1.478, 16.576], [7.282, 8.424, 22.56], [3.03, 7.497, 13.267], [1.211, 7.64, 13.319], [2.844, 0.641, 17.922], [0.255, 3.464, 14.463], [5.096, 6.276, 15.227], [1.903, 5.763, 18.349], [1.482, 10.152, 15.937], [3.799, 8.757, 18.619], [5.167, 6.364, 17.129], [0.568, 0.485, 12.869], [7.355, 1.213, 14.356], [1.892, 7.82, 16.916], [8.169, 10.168, 16.331], [1.169, 3.545, 16.087], [8.674, 6.586, 11.977], [6.807, 9.039, 16.88], [10.384, 9.415, 18.563], [0.4, 6.9, 14.824], [4.416, 4.488, 15.219], [7.77, 10.078, 12.446], [5.331, 10.206, 16.95], [0.089, 8.036, 16.31], [5.398, 8.767, 12.822]]}, "run_times": ["melt and quench of 2 cells with the learned potential PET-MAD, 64 runs (167 atoms): 2,304 to 5,700 s each on 4 vCPUs (AMD EPYC, Intel Xeon).", "r²SCAN relaxation, 128 runs (167 atoms): 124 to 1,288 s each on 16 vCPUs (AMD EPYC, Intel Xeon).", "HSE06 single point, 3 runs (167 atoms): 437 to 602 s each on 16 vCPUs (AMD EPYC)."]}